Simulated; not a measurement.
{"formula": "YRh", "space_group": "Pm-3m", "property": "relaxed structure and ground state", "method": {"name": "PBEsol", "program": "dft", "in_general": "The crystal is relaxed with density functional theory in a plane-wave PAW code, using PBEsol, a GGA functional, with spin. DFT starts from a learned potential's guess (PET-MAD or PET-OMat) where that lies near the starting structure, and from the starting structure too where the guess goes far. A few collinear magnetic orders are tried wherever a moment survives, and the relaxation keeps the starting symmetry unless such an order lowers it. All this is at 0 K, for perfectly ordered crystals, without zero-point energy, spin–orbit coupling, a Hubbard U or long-range dispersion forces."}, "structure": {"cell": {"a": 3.383}, "sites": [["Y", "1a", 0, 0, 0], ["Rh", "1b", 0.5, 0.5, 0.5]], "relaxed_in": "PBEsol", "starting_structure": "a measured one from the Crystallography Open Database", "before_relaxation": {"space_group": "Pm-3m", "cell": {"a": 3.407}, "sites": [["Y", "1a", 0, 0, 0], ["Rh", "1b", 0.5, 0.5, 0.5]]}}, "values": {"volume_Å3_per_atom": 19.36, "density_g_per_cm3": 8.23, "formation_energy_eV_per_atom": -0.805, "band_gap_eV": 0.0, "magnetic_order": "none"}, "measured": ["Measured at an unlisted temperature: a = 3.407 Å (Dwight et al., Acta Crystallographica 18, 835, 1965; COD 2310893). The relaxed volume is 2.1% smaller."], "notes_on_the_results": {"notes": ["Relaxed YRh: space group Pm-3m, 2 atoms in the primitive cell, 19.36 Å³ per atom, 8.23 g/cm³", "Neighbours: Y has 8 Rh at 2.93 Å and 6 Y at 3.38 Å. Rh has 8 Y at 2.93 Å and 6 Rh at 3.38 Å.", "Formation energy: −0.805 eV per atom, from hcp Y (space group P6_3/mmc) and fcc Rh (space group Fm-3m).", "Magnetism: no moments. No lower state came from starting with parallel spins.", "Band gap (PBEsol): none, so it is a metal. The density of states at the Fermi level, averaged over about 0.1 eV, is 0.47 per eV per atom."]}, "run_times": {"this_calculation": ["PBEsol single point, 4 runs (2 atoms): from 2 s (1,372 k-points, light settings) to 3 s (1,372 k-points, spin-polarised, light settings) on 4 vCPUs (AMD EPYC), summing to 11 s.", "PBEsol relaxation, 2 runs (2 atoms): 4 s (2,916 k-points, 5 steps) and 5 s (5,488 k-points, 4 steps) on 4 vCPUs (AMD EPYC).", "PBEsol single point with band energies (2 atoms, 1,024 k-points, bands at 190 k-points): 3 s on 4 vCPUs (AMD EPYC).", "Together these used 92 vCPU-seconds."]}}